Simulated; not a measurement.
{"formula": "Cu3Se2", "space_group": "P-42_1m", "property": "plasma frequency and Fermi velocity", "method": {"name": "r²SCAN", "program": "The DFT code and BoltzTraP2 26.3.1", "known_error": "In our tests on 28 metals, its plasma frequencies missed the measured ones by 13% in the median and were mostly too high, most of all in the magnets Fe and FeSn, at 1.7 and 2.6 times the measured."}, "notes": ["BoltzTraP2 interpolated the bands from 135 irreducible k-points. The sums over the Fermi surface are at 300 K, without spin–orbit coupling. The plasma frequency is Drude's, unscreened. All electrons are taken to have one mean free path λ, which isn't calculated. Correlations that make electrons heavier are left out.", "These are the figures of the magnetic order that is given, and can change much with that order."], "caution": "The crystal's structure or ground state is in some doubt; see the notes after the results.", "structure": {"cell": {"a": 6.336, "c": 4.32}, "sites": [["Cu", "2a", 0, 0, 0], ["Cu", "4e", 0.145, 0.645, 0.2396], ["Se", "4e", 0.2697, 0.7697, 0.7356]], "relaxed_in": "r²SCAN", "starting_structure": "a measured one from the Crystallography Open Database"}, "values": {"plasma_frequency_eV": 2.17, "rms_fermi_velocity_1e5_m_per_s": 2.04, "resistivity_times_mean_free_path_1e-16_ohm_m2": 23.3, "lowest_plasma_frequency_eV": 2.14, "highest_plasma_frequency_eV": 2.19, "resistivity_times_mean_free_path_along_best_axis_1e-16_ohm_m2": 22.0, "resistivity_times_mean_free_path_along_worst_axis_1e-16_ohm_m2": 26.3, "spin_polarisation_of_current_percent": -7}, "ground_state": {"method": "r²SCAN", "program": "dft", "energy_above_hull_meV_per_atom": 0, "magnetic_order": "ferromagnetic", "kind_of_order_is_decided_in_this_method": false}, "notes_on_the_results": {"notes": ["The plasma frequency is 2.19 eV in the ab plane and 2.14 along c, with a root mean square of 2.17.", "The resistivity times λ is 22.0 × 10⁻¹⁶ Ω m² in the ab plane and 26.3 along c, with a harmonic mean of 23.3.", "The mean plasma frequency is 1.48 eV for the majority spin and 1.59 eV for the minority spin, which add in squares. In these sums the two spins have 0.25 and 0.50 states per eV and atom, with root-mean-square velocities of 2.40 and 1.83 × 10⁵ m/s. With one relaxation time, the current's spin polarisation is 7%, in favour of the minority spin.", "The remaining notes are on the crystal's structure and ground state.", "The magnetic order is undecided, since the lowest states are too close to rank with confidence. DFT often gives a metal weak moments that the real one lacks, so this one's may not be real."]}, "run_times": {"this_property": ["r²SCAN single point with band energies, 3 runs (10 atoms, 504 k-points, spin-polarised): from 27 s (bands at 58 k-points) to 60 s (bands at 320 k-points) on 16 vCPUs (AMD EPYC), summing to 2.0 min.", "BoltzTraP2, band interpolation and Boltzmann transport, 2 runs (10 atoms, 8 bands): 4 s (135 irreducible k-points) and 5 s (58 irreducible k-points) on 4 vCPUs (AMD EPYC).", "Together these used 33 vCPU-minutes."]}}